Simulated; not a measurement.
{"formula": "RuIr2Cu", "space_group": "P4/mmm", "property": "Mössbauer parameters", "of": {"nucleus": "99Ru"}, "method": {"name": "r²SCAN", "program": "dft", "known_error": "In our tests its isomer shifts missed 11 measured ones by 0.06 mm/s on average, of a range of 1.9."}, "notes": ["The parameters are for atoms at rest. Velocities are for the γ ray of 89.4 keV. The coupling is eQVzz, for the excited level's tabulated quadrupole moment Q of +231 mb (Stone, IAEA, INDC(NDS)-0833, 2021).", "The isomer shift is against Ru metal, from the density at the nucleus by a straight line that is fitted to the measured shifts of 11 sites. Four of those are complex ions, which we calculated in salts of our own choice. We haven't compared this nucleus's calculated couplings with measured ones.", "Spin–orbit coupling is left out, which can move the gradients at and beside Ir. In our tests it moved some heavy elements' by next to nothing, and Bi's in Bi₂Se₃ by over half."], "structure": {"cell": {"a": 2.706, "c": 7.335}, "sites": [["Ru", "1a", 0, 0, 0], ["Ir", "2h", 0.5, 0.5, 0.2511], ["Cu", "1b", 0, 0, 0.5]], "relaxed_in": "r²SCAN", "starting_structure": "a calculated one from the Alexandria database"}, "values": {"sites": {"Ru": {"isomer_shift_mm_per_s": -0.07, "quadrupole_coupling_mm_per_s": -0.21, "Vzz_1e21_V_per_m2": -2.73, "asymmetry": 0, "Vzz_axis": "along c"}}}, "ground_state": {"method": "r²SCAN", "program": "dft", "energy_above_hull_meV_per_atom": 69, "magnetic_order": "none"}, "notes_on_the_results": {"notes": ["By Löwdin's projections, Ru's d orbitals hold 7.16 electrons, and dxy + dx²−y² − (dxz + dyz)/2 − dz² is +0.01, with z along the axis of Vzz. These counts move charge from anions to cations, so they compare only between sites with like neighbours, and to about 0.03 electron. A positive imbalance makes Vzz more positive, but uneven p orbitals, which aren't counted, often outweigh it."]}, "run_times": {"this_property": ["r²SCAN single point with electric field gradients (4 atoms, 18,502 k-points): 14 s on 16 vCPUs (AMD EPYC).", "r²SCAN single point with electric field gradients (4 atoms, 7,056 k-points): 26 s on 4 vCPUs (AMD EPYC).", "r²SCAN single point (4 atoms, 3,888 k-points): 24 s on 4 vCPUs (AMD EPYC).", "Together these used 7.1 vCPU-minutes."]}}